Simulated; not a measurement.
{"formula": "Na2Lu2B2TeO10", "space_group": "P2_1/c", "property": "orbital make-up of the electronic states", "method": {"name": "r²SCAN, with Löwdin's projections of the states", "program": "our DFT code", "known_error": "In our tests on 61 crystals, our DFT code and VASP agreed within 0.05 eV on a centre and 1 point on a share nine times in ten, but another choice of orbitals often changes a share by 10 to 60% of itself, and typically moves a centre by 0.1 eV, or by 0.3 for an early metal's d and 0.7 for a metal's p."}, "notes": ["Our DFT code projects the states on free atoms' orbitals, made orthogonal by Löwdin's method, and our own script averages over energy, so counts and shares are approximate.", "A shell's centre is the mean energy of the middle 80% of its filled states, over all its element's atoms, and its marks are the means around their 10% and 90% points. Its count includes its share of the bonds, so a formally empty shell has one too.", "What a shell has below the lowest energy that is counted, as in the 2s bands of N, O and F, is left out, so its count can be short.", "Energies are from the valence-band top, and states are counted down to −12 eV, or −17 for Te 5s. A shell may have gaps between its marks, so its centre is a mean and needn't be a level. Weight in a distant band can pull a mark far out, and the centre too.", "The shares of the highest filled and the lowest empty state are means over any states that are degenerate with them. Those within 0.3 eV can differ, since a flatter band nearby can outweigh that state.", "The rest of the states lies in shells that aren't named, such as most elements' outer s, or in no orbital, as between the atoms. Most metals' empty p shells aren't projected on, so their neighbours' counts and shares take in part of that weight.", "The d shell of Lu is wide enough to take in part of the neighbours' states, so its weight in the filled states can be too high.", "r²SCAN puts Lu's filled 4f levels too high, so their centre is too shallow, and their share of the highest filled states can be too high.", "These states are calculated without spin–orbit coupling, which would split Lu 4f and Te 5p.", "The remaining notes are on the crystal's structure and ground state.", "The gap in r²SCAN is typically 20 to 30% too narrow, by our tests."], "values": {"filled_shells": {"Lu 5d": {"electrons_per_atom": 1.2, "centre_eV": -2.88, "lower_mark_eV": -5.4, "upper_mark_eV": -0.8}, "Lu 4f": {"electrons_per_atom": 14.0, "centre_eV": -1.45, "lower_mark_eV": -1.9, "upper_mark_eV": -0.9}, "B 2p": {"electrons_per_atom": 1.0, "centre_eV": -4.2, "lower_mark_eV": -5.8, "upper_mark_eV": -2.3}, "Te 5s": {"electrons_per_atom": 0.7, "centre_eV": -9.58, "lower_mark_eV": -9.8, "upper_mark_eV": -6.8}, "Te 5p": {"electrons_per_atom": 1.3, "centre_eV": -5.56, "lower_mark_eV": -7.2, "upper_mark_eV": -3.2}, "O 2p": {"electrons_per_atom": 5.0, "centre_eV": -2.41, "lower_mark_eV": -5.5, "upper_mark_eV": -0.5}}, "shares_within_0.3_eV_of_the_valence_band_top_percent": {"O 2p": 87, "Lu 4f": 9, "Lu 5d": 2, "the rest": 2}, "shares_within_0.3_eV_of_the_conduction_band_bottom_percent": {"O 2p": 37, "Te 5s": 27, "Lu 5d": 4, "B 2p": 1, "the rest": 31}, "shares_of_the_highest_filled_state_percent": {"O 2p": 90, "Lu 4f": 6, "Lu 5d": 2, "the rest": 1}, "shares_of_the_lowest_empty_state_percent": {"O 2p": 32, "Te 5s": 25, "Lu 5d": 4, "B 2p": 1, "the rest": 38}}, "structure": {"cell": {"a": 6.245, "b": 9.818, "c": 6.652, "beta": 103.54}, "sites": [["Na", "4e", 0.4158, 0.1109, 0.8307], ["Lu", "4e", 0.1265, 0.6663, 0.0225], ["B", "4e", 0.3378, 0.1, 0.3727], ["Te", "2a", 0, 0, 0], ["O", "4e", 0.0041, 0.1519, 0.8211], ["O", "4e", 0.1628, 0.6166, 0.3623], ["O", "4e", 0.1964, 0.0612, 0.4911], ["O", "4e", 0.2919, 0.063, 0.1616], ["O", "4e", 0.4774, 0.6718, 0.0516]], "relaxed_in": "r²SCAN", "starting_structure": "a measured one from the Crystallography Open Database"}, "ground_state": {"method": "r²SCAN", "program": "our DFT code", "energy_above_hull_meV_per_atom": 0, "magnetic_order": "none"}, "run_times": {"this_property": ["Our DFT code, r²SCAN single point with density of states (34 atoms, 48 k-points, 486-point k-mesh for the density of states): 95 s on 16 vCPUs (AMD EPYC)."]}}